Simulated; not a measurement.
{"formula": "Mg2Ru5B4", "space_group": "Pbam", "property": "optical response and colour of a metal", "method": {"name": "r²SCAN", "program": "dft", "known_error": "In our tests on 21 metals, its reflectance near 633 nm missed the measured one by 4 percentage points in the median, but by 19 to 28 in copper, TiN and AuAl₂, and in an earlier test by 38 in VN."}, "notes": ["The spectrum is that of independent particles, without local fields or spin–orbit coupling. The free electrons' damping isn't calculated, but taken as 0.1 eV. The transitions between bands are smeared by 0.1 eV, and their lifetimes, which would smooth peaks and dips, are left out.", "A reflectance is a flat surface's at normal incidence, and the colour is that of its mirror reflection in daylight. They and ε are means over polarisations. The film is free-standing and has that mean ε, and the sunlight is AM1.5G. The sphere is far smaller than the wavelength, and a value for a range is a mean over photon energy.", "The lowest plasmon is taken as the first energy at which ε₁ rises through zero with an ε₂ under 2, or under 5 if that zero is sharp. The strongest peak of energy loss can lie far higher. Over 8 eV ε₁ often grazes zero, so the plasmon can be many eV wide, and another zero could have counted. Its energy hasn't been tested against measurement."], "structure": {"cell": {"a": 8.358, "b": 9.993, "c": 2.947}, "sites": [["Mg", "4g", 0.1472, 0.1849, 0], ["Ru", "2b", 0, 0, 0.5], ["Ru", "4h", 0.1056, 0.7376, 0.5], ["Ru", "4h", 0.1554, 0.4521, 0.5], ["B", "4g", 0.0399, 0.5892, 0], ["B", "4g", 0.148, 0.8974, 0]], "relaxed_in": "r²SCAN", "starting_structure": "a measured one from the Crystallography Open Database"}, "values": {"unscreened_plasma_energy_of_free_electrons_eV": 3.21, "least_unscreened_plasma_energy_over_polarisations_eV": 2.44, "polarisation_of_plasmon_and_onset": "along c", "lowest_plasmon_eV": 23.78, "interband_onset_eV": null, "reflectance_percent": {"450 nm": 48, "550 nm": 49, "633 nm": 49, "650 nm": 49}, "permittivity_at_633_nm": {"ε1": 10, "ε2": 19}, "interband_ε2": {"0.5 eV": 38, "0.75 eV": 22, "1 eV": 13, "1.25 eV": 13, "1.5 eV": 17, "2 eV": 19, "3 eV": 17, "5 eV": 9.3}, "colour_CIELAB": {"L*": 75, "a*": 2, "b*": 1, "C*": 2}, "sunlight_absorbed_by_an_opaque_piece_percent": 50, "daylight_through_a_10_nm_film_percent": 23, "width_of_hyperbolic_range_eV": 0.0, "absorption_of_a_small_sphere_in_water_um2_per_um3": {"400 to 700 nm": 11, "700 to 1350 nm": 4.8}, "mean_interband_ε2_from_800_to_2500_nm": 18}, "ground_state": {"method": "r²SCAN", "program": "dft", "energy_above_hull_meV_per_atom": 0, "magnetic_order": "none"}, "notes_on_the_results": {"notes": ["The DFT code found the electrons' ground state again for the spectrum, with its own PAW datasets, at the structure that an earlier build had relaxed. The spectrum's ε₁ includes, at each photon energy, the part from the empty bands above those that are summed, and from the atoms' cores where their datasets allow that.", "The free electrons' plasma energy is 3.21 eV (2.4 along a, 3.1 along b and 3.9 along c). The plasmon is given for light polarised along c, where the crystal conducts best. That polarisation's ε₁ first rises through zero at 0.79 eV, but with an ε₂ of 6.2 that is too damped to count as a plasmon. The lowest zero that is sharp, or has little loss, is the plasmon at 23.78 eV.", "Up to 8 eV, the mean ε₂ of the transitions between bands has a local peak of 19 at 1.8 eV. For light polarised along c, the ε₂ of the transitions between bands is already over 1 at 0.3 eV, the lowest energy that is looked at, so no onset is given. A clear window, in which it stays under 1 just above the plasmon, is looked for only where the plasmon lies under 5 eV.", "At 633 nm, depending on the polarisation, it reflects 49% along a, 52% along b and 47% along c, a contrast of 5 points.", "The absorption of a small sphere of it in water has no strong, clear peak between 0.5 and 5 eV, but rises to 44 μm² per μm³ by 5 eV. The sphere's plasmon needs ε₁ near −3.5 and a small ε₂.", "From 5.47 eV to 7.21 eV, ε₁ is negative for one polarisation and positive for another, and that is the widest of several such stretches. But to count as hyperbolic it has to be larger in size than ε₂ in both, and no such range is 0.05 eV wide. Within that stretch it comes nearest at 5.64 eV, where ε is 1.1 + 7.5i along a, 1.9 + 7.4i along b and −1.1 + 9.9i along c."]}, "run_times": {"this_property": ["r²SCAN single point with independent-particle optics (22 atoms, 240 k-points, 133 empty bands, k·p interpolation between 120 of the k-points): 97 s on 16 vCPUs (Intel Xeon)."]}}